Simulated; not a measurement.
{"formula": "BaMo2TeO9", "space_group": "P2_1", "property": "dielectric response", "method": {"name": "r²SCAN perturbation theory, at 0 K", "program": "dft", "known_error": "In our tests against measurements, in r²SCAN, electronic permittivities under 5, in transition metals' compounds, were typically 10% off (4 crystals), and static ones from 20 to 40 were 16% off (20, mostly measured at room temperature)."}, "notes": ["The indices and the reflectance, at normal incidence, hold well below the gap and above the vibrations, and the polarisability is by Clausius and Mossotti's relation. A single permittivity is a mean over directions, and the single index and the reflectance follow from the mean electronic permittivity. The principal indices are listed lowest first, and the birefringence is their spread.", "Tensors have x along a and y in the plane of a and b, and a Born tensor is that of the atom at its site's listed position, with a row for each direction of the field. An element's sites are numbered in the structure's order.", "The listed frequencies are harmonic, at Γ and transverse, with each degenerate set given once. Stability away from Γ wasn't calculated.", "The static permittivity is for a cell that keeps its shape, so it leaves out any part from a piezoelectric strain.", "The values leave out spin–orbit coupling.", "The remaining notes are on the crystal's structure and ground state.", "In a wide-gap oxide of Ti, V, Nb, Ta, Mo or W, the gap in r²SCAN is typically 0 to 15% below the measured edge of absorption, by our tests."], "values": {"static_permittivity": 20.8, "electronic_permittivity": 4.34, "ionic_permittivity": 16.5, "refractive_index": 2.08, "principal_refractive_indices": [2.008, 2.097, 2.14], "birefringence": 0.132, "reflectance_below_the_gap": 0.123, "electronic_polarisability_Å3_per_formula_unit": 23.2, "static_permittivity_tensor": [[25.6, 0, 5.7], [0, 21.7, 0], [5.7, 0, 15.2]], "electronic_permittivity_tensor": [[4.35, 0, 0.12], [0, 4.58, 0], [0.12, 0, 4.08]], "born_charges_e": [{"site": "Ba", "mean": 3.12, "tensor": [[2.64, -0.15, -0.09], [0, 2.93, -0.24], [0.09, -0.52, 3.78]]}, {"site": "Mo1", "mean": 5.69, "tensor": [[6.61, -0.35, -0.03], [-1.35, 6.29, 0.42], [1.11, -0.16, 4.18]]}, {"site": "Mo2", "mean": 5.63, "tensor": [[5.86, 1.35, 0.35], [0.91, 6.43, 0.13], [-0.29, -0.25, 4.59]]}, {"site": "Te", "mean": 3.78, "tensor": [[2.82, 0.89, 0.6], [0.42, 4.34, 0.69], [-0.22, 0.22, 4.18]]}, {"site": "O1", "mean": -2.34, "tensor": [[-2.8, -1.08, -0.19], [-1.53, -2.1, -0.6], [-0.51, -0.42, -2.12]]}, {"site": "O2", "mean": -2.09, "tensor": [[-1.37, -1.14, 0.04], [-0.36, -3.46, 0.55], [-0.22, 0.58, -1.45]]}, {"site": "O3", "mean": -2.24, "tensor": [[-2.38, -1.07, -0.34], [-0.69, -2.09, -0.71], [0.31, -0.67, -2.25]]}, {"site": "O4", "mean": -2.1, "tensor": [[-1.91, 0.25, 0.23], [0.73, -1.66, 0.74], [0.41, 0.47, -2.74]]}, {"site": "O5", "mean": -1.76, "tensor": [[-1.11, -0.13, -0.78], [-0.14, -1.08, 0.3], [-0.57, 0.34, -3.09]]}, {"site": "O6", "mean": -1.75, "tensor": [[-1.01, 0.05, 0.06], [0.07, -2.26, 1.01], [0.01, 1.15, -1.99]]}, {"site": "O7", "mean": -2.58, "tensor": [[-3.4, -2.4, 0.33], [-2.15, -3.3, 0.27], [0.36, 0.27, -1.03]]}, {"site": "O8", "mean": -1.53, "tensor": [[-1.86, -0.77, 0.14], [-0.91, -1.95, 0.03], [0.14, -0.04, -0.78]]}, {"site": "O9", "mean": -1.82, "tensor": [[-2.1, -0.88, -0.31], [-0.7, -2.08, -0.55], [-0.62, -0.73, -1.29]]}], "infrared_active_frequencies_cm-1": [46, 50, 60, 64, 71, 74, 82, 92, 92, 97, 98, 105, 111, 126, 127, 139, 146, 150, 156, 171, 172, 173, 174, 180, 194, 207, 210, 217, 220, 221, 233, 253, 254, 270, 270, 298, 310, 316, 331, 334, 348, 359, 367, 373, 375, 380, 389, 397, 403, 405, 441, 451, 463, 463, 482, 548, 568, 586, 606, 632, 639, 656, 677, 741, 745, 747, 760, 840, 857, 876, 888, 916, 918, 930, 942], "permittivity_that_each_adds": [0.32, 3.33, 0.1, 0.25, 1.0, 0.15, 0.2, 1.19, 0.37, 0.17, 0.01, 0.12, 1.03, 0.16, 0.06, 0.36, 0.72, 0.19, 0.07, 1.19, 0.1, 0.0, 0.02, 0.0, 0.24, 0.39, 0.3, 0.04, 0.17, 0.27, 0.12, 0.03, 0.6, 0.42, 0.09, 0.02, 0.03, 0.03, 0.22, 0.25, 0.0, 0.1, 0.13, 0.0, 0.1, 0.0, 0.0, 0.07, 0.06, 0.02, 0.02, 0.12, 0.11, 0.01, 0.01, 0.06, 0.28, 0.12, 0.09, 0.21, 0.12, 0.08, 0.09, 0.01, 0.03, 0.0, 0.02, 0.12, 0.08, 0.0, 0.04, 0.03, 0.0, 0.02, 0.0], "other_optical_frequencies_cm-1": [], "highest_polar_longitudinal_frequency_cm-1": 946}, "measured": ["Measured: size of the birefringence 0.97 (β, monoclinic, single crystal, at 499654 nm, size of n_z - n_y (dielectric axes), n_y larger, at 0.6 THz, terahertz time-domain spectroscopy).", "Measured: size of the birefringence 1.93 (β, monoclinic, single crystal, at 499654 nm, n_y - n_x (dielectric axes), at 0.6 THz, terahertz time-domain spectroscopy)."], "structure": {"cell": {"a": 5.566, "b": 7.488, "c": 8.852, "beta": 90.74}, "sites": [["Ba", "2a", 0.2221, 0, 0.4333], ["Mo", "2a", 0.2759, 0.5273, 0.2719], ["Mo", "2a", 0.2893, 0.7065, 0.8254], ["Te", "2a", 0.1168, 0.2682, 0.9227], ["O", "2a", 0.0029, 0.1492, 0.6947], ["O", "2a", 0.0393, 0.4864, 0.8312], ["O", "2a", 0.0484, 0.3492, 0.1289], ["O", "2a", 0.2103, 0.6868, 0.0578], ["O", "2a", 0.211, 0.7237, 0.6343], ["O", "2a", 0.2737, 0.3727, 0.4183], ["O", "2a", 0.4716, 0.9081, 0.8566], ["O", "2a", 0.4844, 0.0495, 0.171], ["O", "2a", 0.4823, 0.6845, 0.3363]], "relaxed_in": "r²SCAN", "starting_structure": "a measured one from the Crystallography Open Database"}, "ground_state": {"method": "r²SCAN", "program": "dft", "energy_above_hull_meV_per_atom": 4, "magnetic_order": "none"}, "notes_on_the_results": {"notes": ["Of the 16.5 that the ions add to the mean permittivity, 3.33 comes from the vibration at 50 cm⁻¹ (kinetic energy 56% Ba and 26% O). The lowest vibration that adds 0.1 or more is at 46 cm⁻¹ (60% Ba, 18% O, 12% Mo and 11% Te), and adds 0.32. The polar vibrations' mean frequency, weighted by what each adds and taken over inverse squares, is 84 cm⁻¹.", "The lowest optical vibration's kinetic energy is 60% Ba, 18% O, 12% Mo and 11% Te, and the highest one's 90% O."]}, "run_times": {"this_property": ["r²SCAN DFPT Γ-point phonons, permittivity and Born charges with their ground state (26 atoms, 24 k-points, further k-points of its own for the field's response): 2.4 min on 16 vCPUs (Intel Xeon).", "r²SCAN DFPT Γ-point phonons with their ground state (26 atoms, 96 k-points): 7.7 min on 16 vCPUs (Intel Xeon).", "Together these used 2.7 vCPU-hours."]}}